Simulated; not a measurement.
{"formula": "AgAu3Zn4", "space_group": "R-3m", "property": "relaxed structure and formation energy", "method": {"name": "r²SCAN", "program": "dft", "known_error": "On alloys and other crystals with few anions or none in our tests, it missed measured formation enthalpies by 0.05 eV per atom and volumes by 1.5% on average. Its competing phases and elements may have used any of our builds. Put on one zero, their energies agreed within 0.13 meV per atom in nine of ten, but about one magnetic run in fifty ended in another state."}, "notes": ["A learned potential took the relaxation's first steps, and DFT finished it. No distortion of lower symmetry was looked for, except any that an order of spins or orbitals brings, so the crystal may be unstable against one.", "The values with spin–orbit coupling rest on a further run, with no atom moved. All the others leave it out.", "The hull is built from a list of measured and predicted phases of these elements, in the same method. Most of those were relaxed by a learned potential and then loosely by DFT, which in a few left the potential's cell as it was.", "In our tests the cohesive energies of 22 transition metals missed by 0.4 eV per atom on average, and a compound carries its elements' errors in proportion.", "The states at the Fermi level are averaged over about 0.1 eV.", "A label such as Au1 counts that element's sites, in the structure's order.", "The formation energy is relative to fcc Ag, fcc Au and hcp Zn.", "Our list of phases has no other structure of this formula, so none was compared."], "values": {"formation_energy_eV_per_atom": -0.191, "energy_above_hull_meV_per_atom": 4, "cohesive_energy_eV_per_atom": 2.57, "band_gap_eV": 0.0, "states_at_fermi_level_per_eV_per_atom": 0.24, "unenhanced_sommerfeld_coefficient_mJ_per_K2_per_mol_of_atoms": 0.56, "density_g_per_cm3": 12.78, "volume_Å3_per_atom": 15.6, "magnetic_order": "none", "formation_energy_with_spin_orbit_eV_per_atom": -0.199, "band_gap_with_spin_orbit_eV": 0.0, "states_at_fermi_level_with_spin_orbit_per_eV_per_atom": 0.24, "dimensions_of_bonding": 3, "is_polar": false, "nearest_neighbours_Å": {"Au–Zn": 2.68, "Ag–Zn": 2.74}, "neighbours": {"Ag": "8 Zn (6 at 2.74 and 2 at 2.78 Å) and 6 Au at 3.09 Å", "Au1": "8 Zn (2 at 2.68 and 6 at 2.71 Å) [cube]", "Au2": "8 Zn at 2.68 to 2.78 Å and 3 Ag at 3.09 Å", "Zn1": "7 Au (3 at 2.71, 1 at 2.77 and 3 at 2.78 Å), 1 Ag at 2.78 Å and 6 Zn (3 at 3.09 and 3 at 3.15 Å)", "Zn2": "5 Au (4 at 2.68 and 1 at 2.69 Å), 3 Ag at 2.74 Å and 6 Zn (3 at 3.15 and 3 at 3.21 Å)"}, "shortest_distances_of_other_pairs_Å": {"Au–Au": 3.2}, "lowest_mixture_of_other_formulas": [{"formula": "Au2Zn3", "space_group": "Cmcm", "share_of_atoms": 0.625, "formation_energy_eV_per_atom": -0.211, "structure_is_from": "Alexandria"}, {"formula": "AgAuZn", "space_group": "P6_3/mmc", "share_of_atoms": 0.375, "formation_energy_eV_per_atom": -0.169, "structure_is_by_analogy": true}], "energy_above_that_mixture_meV_per_atom": 4}, "structure": {"cell": {"a": 4.448, "c": 21.845}, "sites": [["Ag", "3a", 0, 0, 0], ["Au", "3b", 0, 0, 0.5], ["Au", "6c", 0, 0, 0.2543], ["Zn", "6c", 0, 0, 0.1273], ["Zn", "6c", 0, 0, 0.3773]], "relaxed_in": "r²SCAN", "before_relaxation": {"source": "a calculated one from the Alexandria database", "space_group": "R-3m", "cell": {"a": 4.497, "c": 22.224}, "sites": [["Ag", "3a", 0, 0, 0], ["Au", "3b", 0, 0, 0.5], ["Au", "6c", 0, 0, 0.254], ["Zn", "6c", 0, 0, 0.127], ["Zn", "6c", 0, 0, 0.3768]]}}, "notes_on_the_results": {"notes": ["The relaxed crystal is itself among the listed phases, one from Alexandria.", "No lower state came from starting with parallel spins."]}, "run_times": {"relaxation_and_ground_state": ["The learned potential PET-MAD, first guess at the structure, which DFT may not use (8 atoms): 9 s on 4 vCPUs (Intel Xeon).", "r²SCAN single point, 5 runs (8 atoms): from 6 s (256 k-points, light settings) to 17 s (864 k-points) on 4 vCPUs (AMD EPYC), summing to 55 s.", "r²SCAN relaxation (8 atoms, 338 k-points, 4 steps): 14 s on 4 vCPUs (AMD EPYC).", "r²SCAN single point with band energies (8 atoms, 392 k-points, bands at 180 k-points): 23 s on 4 vCPUs (AMD EPYC).", "r²SCAN single point with density of states (8 atoms, 196 k-points, 1,568-point k-mesh for the density of states): 20 s on 4 vCPUs (AMD EPYC).", "r²SCAN+SOC single point with density of states (8 atoms, 196 k-points, 1,568-point k-mesh for the density of states): 19 s on 16 vCPUs (AMD EPYC).", "Together these used 13 vCPU-minutes."]}}